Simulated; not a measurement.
{"property": "migration barrier of a dopant or an impurity", "host": "HfSiO4", "host_structure": "zircon-type", "guest": "W", "defect": "interstitial W", "charge": 2, "unpaired_electrons": 2, "choice_of_charge": "A rough first look in r²SCAN tried the charges +6, +5, +4, +3 and +2. This one was taken as the lowest of those over part of the gap. It needn't be the stable one at a given Fermi level.", "definition": "The highest point of the lowest path that was found on which the guest can travel without end in at least one direction, counted from the defect's lowest form (a form is a relaxed local minimum), at a fixed charge and spin. As for diffusion in equilibrium, the path needn't pass through that form, though a guest that starts there has to get out of it first. The guest may take a host atom's site while that atom stays beside it (within 3.3 Å for the lowest form, unless the path has a lower one, and about 4.7 Å on the way, or 0.3 Å more in the larger cell). It leaves out the energy to form the defect, and any trapping at others.", "method": "Plane-wave PAW DFT in our DFT code, on the host's r²SCAN lattice, with the supercell fixed and all atoms free. Forms were relaxed from many starts and joined by climbing-image elastic bands, in r²SCAN at 420 eV, in 96 sites with one mean-value k-point. The search then went on from its low forms and hops in 324 sites with the Γ point. In all it took 137 relaxations and 84 bands in r²SCAN. r²SCAN's barrier is from single points on the deciding structures, at 520 eV with one mean-value k-point. HSE06's adds to each of those the change from r²SCAN to HSE06 in the 96-site cell, where both relaxed the forms and the bands. HSE06 had no search of its own. The number of unpaired electrons was held, and a path on which it changes could be lower. A charged cell has a uniform background, and no correction, which would nearly cancel in a barrier. There is no zero-point, thermal, spin–orbit or added dispersion term.", "known_errors": "Against measured barriers of interstitials, r²SCAN missed 13 in covalent semiconductors, mostly silicon, by 0.11 eV on average (at worst 0.75 too low); 5 of H, Li and He in TiO₂, SnO₂ and In₂O₃ by 0.42 eV on average (at worst 1.15 too low); and 10 loosely measured ones, most in nitrides, by 0.43 eV on average (at worst 1.15 too low). HSE06 did about as well. None was of a halogen or in HfO₂, ZrO₂ or Al₂O₃, and a measured barrier can include trapping or be along a harder direction. The search can miss a lower form or path. A second one, with other random starts and twice the effort, moved 3 of 97 barriers by over 0.1 eV. VASP, on the same structures, came within 0.02 eV of 18 r²SCAN barriers of closed-shell defects in hosts with a gap, on average, and 0.11 at worst.", "migration_barrier_eV": {"r2SCAN": 1.13, "HSE06": 1.18}, "r2SCAN_barrier_is_for_travel": "along [0 0 1]", "directions": {"about": "These are r²SCAN's as relaxed, and those by extent count from form A. Directions and planes are in the conventional cell, and stand for their equivalents, which together may span more dimensions than one path does. All but the lowest had a lighter search, and so are upper bounds.", "r2SCAN_barriers_by_extent_of_travel_eV": {"along [0 0 1]": 1.13, "in all three dimensions": 3.29}}, "path": {"about": "Structures and energies here are r²SCAN's as relaxed, before the final single points, and energies count from form A. A letter stands for all of a form's copies by symmetry, and a hop may be taken either way. Up to five of the lowest forms are listed, with those on the path. Other atoms than those named may lie well off their sites.", "forms": {"A": {"r2SCAN_energy_eV": 0.0, "is": "W between the sites. Nearest to the guest are 6 O at 2.08 to 2.14 Å."}, "B": {"r2SCAN_energy_eV": 1.01, "is": "W between the sites. Nearest to the guest are 6 O at 2.04 to 2.26 Å."}, "C": {"r2SCAN_energy_eV": 2.97, "is": "W between the sites. Nearest to the guest are 6 O at 1.94 to 2.32 Å and 2 Si at 2.36 to 2.37 Å."}, "D": {"r2SCAN_energy_eV": 3.17, "is": "W between the sites. Nearest to the guest are 6 O at 2.06 to 2.16 Å and 2 Si at 2.31 Å."}, "E": {"r2SCAN_energy_eV": 3.47, "is": "W between the sites. Nearest to the guest are 6 O at 1.98 to 2.25 Å and 1 Si at 2.35 Å."}}, "hops": [{"hop": 1, "between": ["A", "B"], "largest_moves": "W by 0.8 Å", "r2SCAN_energies_along_it_eV": [0.0, 0.13, 0.68, 1.13, 1.01], "is_the_highest": true, "its_moments_or_occupations_change_on_the_way": true}], "a_sequence_of_hops_that_repeats": [1, 1], "at_the_highest_saddle": "Nearest to the guest are 5 O at 1.99 to 2.22 Å."}, "other_spins_with_energies_over_this_lowest_form": [{"unpaired_electrons": 0, "is_a_closed_shell": true, "lowest_form_eV": {"r2SCAN": 0.48, "HSE06": 0.47}, "top_of_its_path_eV": {"r2SCAN": 1.04, "HSE06": 1.12}}], "r2SCAN_as_relaxed_by_sites_in_the_supercell_eV": {"96": 1.21, "324": 1.13, "96, for the larger cell's form and saddle": 1.21}, "structures": {"about": "The cells are the host's r²SCAN ones. The atoms are those within 4.5 Å of the guest, in Å from it, as r²SCAN relaxed them. The saddle needn't lie beside the lowest form.", "space_group": "I4_1/amd (141)", "conventional_cell_ang": [[6.582, 0.0, 0.0], [0.0, 6.582, 0.0], [0.0, 0.0, 5.971]], "supercell_ang": [[-9.872, 9.872, 8.957], [9.872, -9.872, 8.957], [9.872, 9.872, -8.957]], "lowest_form": ["W 0.00 0.00 0.00", "O 2.04 -0.35 0.26", "O -2.04 -0.35 -0.26", "O -0.41 -1.44 1.52", "O 0.41 -1.45 -1.52", "O 0.41 1.73 -1.20", "O -0.41 1.72 1.20", "Si -1.86 -1.67 0.74", "Si 1.86 -1.67 -0.74", "Hf 1.80 1.86 0.81", "Hf -1.80 1.87 -0.81", "O -1.68 0.52 -2.63", "O 1.67 0.52 2.63", "Hf -1.75 -1.59 -2.28", "Hf 1.74 -1.59 2.28", "Si 1.68 1.75 -2.25", "Si -1.68 1.75 2.25", "O -1.78 -2.80 -0.38", "O 1.78 -2.80 0.38", "O 2.87 1.81 -1.16", "O -2.87 1.81 1.16", "O 1.67 0.50 -3.28", "O -1.68 0.50 3.28", "O 2.90 -1.67 -1.93", "O -2.90 -1.67 1.93", "O 1.64 3.86 0.34", "O -1.64 3.86 -0.34", "O -1.69 2.97 -2.68", "O 1.69 2.97 2.68", "O 3.80 1.77 1.17", "O -3.81 1.77 -1.17", "O -0.42 -1.54 -4.08", "O 0.42 -1.54 4.08", "Si -1.66 1.73 -3.73", "Si 1.65 1.73 3.74", "Hf 1.70 -1.55 -3.81", "Hf -1.71 -1.55 3.82", "O 3.77 -1.57 1.86", "O -3.77 -1.57 -1.85"], "highest_saddle": ["W 0.00 0.00 0.00", "O -0.62 -1.87 0.30", "O 1.84 0.66 -0.63", "O -1.68 0.53 -1.15", "O -0.41 1.92 0.76", "O 1.51 -0.36 1.58", "O 0.43 -1.51 -1.99", "Si -1.78 1.90 -0.20", "Hf 1.90 -1.78 -0.23", "Si -1.87 -1.65 1.36", "Hf 1.75 1.89 1.34", "O -1.73 -0.35 2.33", "Hf -1.78 -1.67 -1.73", "Si 1.69 1.89 -1.72", "O 0.40 1.78 -2.71", "O -2.99 -1.59 0.20", "Si 1.59 -1.56 2.75", "O 1.68 3.06 -0.61", "O -2.89 1.82 0.93", "O 0.41 1.73 3.15", "O 1.70 -2.79 1.70", "O -1.75 3.00 -1.34", "Hf -1.70 1.76 2.84", "Si 1.61 -1.53 -3.15", "O 2.88 -1.60 -2.13", "O -1.66 -0.34 -3.55", "Hf -1.67 1.78 -3.24", "O 1.62 -3.73 -0.62", "O 3.83 -1.51 0.21", "O 0.37 -1.56 3.81", "O -1.83 -2.81 2.45", "O 3.76 1.78 0.90", "O -1.72 -3.68 -1.30", "O 2.86 1.83 -2.81"]}, "warnings_in_any_run_including_those_set_aside": {"cutoff_below_recommended": "The cutoff of 420 eV is below the recommended 500 eV.", "changed_orbitals": "An atom's p, d or f electrons moved to other orbitals or atoms between two SCF runs.", "changed_spin": "The magnetic moment of an atom or the cell changed by 0.8 Bohr magnetons between two SCF runs.", "neb_electronic_states": "The barrier may be based on energies from two different electronic states.", "neb_end_point": "The last end point is at least 0.226 eV higher than another geometry on the same side of the energy maximum, so the barrier from this end point is underestimated.", "lost_moment": "An atom or the cell lost its initial magnetic moment."}, "run_times": ["a first look at one charge, with several r²SCAN relaxations side by side, in our DFT code (97 atoms): 551 s on 16 vCPUs (AMD EPYC).", "a stretch of the search, which is many r²SCAN relaxations and elastic bands, in our DFT code, 4 runs (97 to 325 atoms): 4,220 to 6,439 s each on 16 vCPUs (AMD EPYC, Intel Xeon).", "r²SCAN single point, in our DFT code, 6 runs (97 atoms): 10 to 31 s each on 16 vCPUs (AMD EPYC, Intel Xeon).", "a stretch of the search, which is many r²SCAN relaxations and elastic bands, in our DFT code (325 atoms): 4,194 s on 32 vCPUs (AMD EPYC).", "r²SCAN single point, at the higher cutoff and on the finer mesh, in our DFT code, 4 runs (325 atoms): 154 to 423 s each on 16 vCPUs (AMD EPYC, Intel Xeon).", "relaxations in r²SCAN and then in HSE06, in our DFT code, 2 runs (97 atoms): 192 to 299 s each on 16 vCPUs (AMD EPYC, Intel Xeon).", "elastic bands in r²SCAN and then in HSE06, with their ends' relaxations, in our DFT code, 2 runs (97 atoms): 1,062 to 1,106 s each on 16 vCPUs (AMD EPYC, Intel Xeon).", "HSE06 single point, in our DFT code, 2 runs (97 atoms): 161 s each on 16 vCPUs (AMD EPYC, Intel Xeon).", "r²SCAN single points that test a closed shell against spin-polarised states, in our DFT code (325 atoms): 1,095 s on 16 vCPUs (Intel Xeon).", "r²SCAN and HSE06 single points that test a closed shell against spin-polarised states, in our DFT code, 2 runs (97 atoms): 1,005 to 1,298 s each on 16 vCPUs (Intel Xeon)."]}